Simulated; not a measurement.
{"formula": "TaCo4Pd", "space_group": "F-43m", "property": "plasma frequency and Fermi velocity", "method": {"name": "r²SCAN", "program": "The DFT code and BoltzTraP2 26.3.1", "known_error": "In our tests on 28 metals, its plasma frequencies missed the measured ones by 13% in the median and were mostly too high, most of all in the magnets Fe and FeSn, at 1.7 and 2.6 times the measured."}, "notes": ["BoltzTraP2 interpolated the bands from 256 irreducible k-points. The sums over the Fermi surface are at 300 K, without spin–orbit coupling. The plasma frequency is Drude's, unscreened. All electrons are taken to have one mean free path λ, which isn't calculated. Correlations that make electrons heavier are left out.", "These are the figures of the magnetic order that is given, and can change much with that order.", "The remaining notes are on the crystal's structure and ground state.", "r²SCAN puts the magnetic metals Cr, Fe and Co too low in energy beside many of their compounds, so one that has been made can seem unstable, most of all where that element is among its competing phases.", "r²SCAN can give a metal moments that are too large, or that the real one lacks, and can choose the wrong order."], "values": {"plasma_frequency_eV": 3.73, "rms_fermi_velocity_1e5_m_per_s": 2.51, "resistivity_times_mean_free_path_1e-16_ohm_m2": 10.3, "spin_polarisation_of_current_percent": 31}, "structure": {"cell": {"a": 6.691}, "sites": [["Ta", "4a", 0, 0, 0], ["Co", "16e", 0.6256, 0.6256, 0.6256], ["Pd", "4c", 0.25, 0.25, 0.25]], "relaxed_in": "r²SCAN", "starting_structure": "a calculated one from the Alexandria database"}, "ground_state": {"method": "r²SCAN", "program": "dft", "energy_above_hull_meV_per_atom": 30, "magnetic_order": "ferromagnetic"}, "notes_on_the_results": {"notes": ["The mean plasma frequency is 3.02 eV for the majority spin and 2.19 eV for the minority spin, which add in squares. In these sums the two spins have 0.27 and 0.78 states per eV and atom, with root-mean-square velocities of 4.01 and 1.72 × 10⁵ m/s. With one relaxation time, the current's spin polarisation is 31%, in favour of the majority spin."]}, "run_times": {"this_property": ["r²SCAN single point with band energies, 2 runs (6 atoms, 11×11×11 k-mesh, spin-polarised): 27 s (bands at 45 k-points) and 36 s (bands at 104 k-points) on 4 vCPUs (AMD EPYC).", "r²SCAN single point with band energies, 3 runs (6 atoms, 11×11×11 k-mesh, spin-polarised): from 16 s to 20 s (both of those: bands at 320 k-points) on 16 vCPUs (AMD EPYC), summing to 53 s.", "BoltzTraP2, band interpolation and Boltzmann transport, 3 runs (6 atoms, 12 bands): from 7 s (45 irreducible k-points) to 9 s (256 irreducible k-points) on 4 vCPUs (AMD EPYC), summing to 24 s.", "Together these used 20 vCPU-minutes."]}}